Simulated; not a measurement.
{"formula": "Ca4Sb2O", "space_group": "I4/mmm", "property": "lattice thermal conductivity", "of": {"temperature_K": 300}, "method": {"name": "the phonons' Boltzmann equation with three-phonon, four-phonon and isotope scattering, and wave-like tunnelling between branches, on forces from r²SCAN+rVV10", "program": "The DFT code, phono3py 4.13 and FourPhonon 1.3, with our own scripts for the force constants", "known_error": "In our tests near 300 K, some in PBEsol, crystals that were too anharmonic for this method or had imaginary modes came out at 0.3 to 4 times the measured value."}, "notes": ["An element's sites are numbered in the order in which the structure lists them.", "Wavevectors q are in the reciprocal axes of the conventional cell.", "The values leave out spin–orbit coupling.", "The remaining notes are on the crystal's structure and ground state.", "The gap in r²SCAN+rVV10 is typically 20 to 30% too narrow, by our tests.", "With spin–orbit coupling a gap in r²SCAN+rVV10 is usually too narrow, so it needn't be nearer the real one than the gap without."], "caution": "Some of these results are doubtful; see the notes after them.", "values": {"conductivity_W_per_m_K": null}, "structure": {"cell": {"a": 4.667, "c": 16.214}, "sites": [["Ca", "4c", 0, 0.5, 0], ["Ca", "4e", 0, 0, 0.1651], ["Sb", "4e", 0, 0, 0.3607], ["O", "2a", 0, 0, 0]], "relaxed_in": "r²SCAN+rVV10", "starting_structure": "a calculated one from the Open Quantum Materials Database"}, "ground_state": {"method": "r²SCAN+rVV10", "program": "dft", "energy_above_hull_meV_per_atom": 0, "magnetic_order": "none"}, "notes_on_the_results": {"notes": ["The conductivity isn't settled, since at 300 K the calculated widths of its phonons are on average 18.9% of their frequencies, counting none as over 100%, and we trust this perturbation theory only up to 8%. Without four-phonon scattering, whose calculated rates are unsure once they are so high, the mean width would be 6.4%. The fitted force constants give no imaginary phonon.", "The solution itself came to 1.81 W/(m K), as a mean over directions. That and the figures below may be far off, and count as no values. In our tests, crystals that were too anharmonic mostly came out at 0.4 to 0.9 times their measured conductivities, but CuI at 4 times. The force constants were fitted to the forces in 98 randomly displaced supercells, with Born charges found by perturbation theory with r²SCAN.", "By direction, the solution came to 2.01 W/(m K) in the plane of a and b, and 1.40 along c.", "The heat capacity is 1.53 MJ/(m³ K). In displacements as large as classical thermal motion's, the cubic forces are 15% of the harmonic ones. The strongest bonds set that figure, which says little of a loosely held atom. Over all the modes, most of which carry little heat, the phonons' widths are on average 18.9% of their frequencies, and would be 6.4% without four-phonon scattering. Four-phonon collisions make 26% of the scattering of those that carry the heat.", "Half of the heat is carried by phonons below 65 cm⁻¹, and nine tenths below 263, in a spectrum that reaches 430. Half is carried by free paths of over 15 nm, in modes that hold 0.82% of the heat capacity. Half is carried by phonons that are faster than 2.6 km/s, and half by those that live longer than 6.2 ps. These medians follow whichever modes still carry the heat, so more scattering can raise them.", "By frequency, in steps of 50 cm⁻¹ from zero, the shares of the heat are 46, 24, 5, 6, 7, 4 and 3%, with 4% above 350. By branch, counted from the lowest at each wavevector, the first 6 carry 18, 35, 9, 5, 4 and 0%, and the other 15 together 28%.", "These are the 8 modes with the largest shares of the heat on this mesh of 1,690 wavevectors, each with its number of equivalent wavevectors, its frequency, speed and lifetime, and their joint share: branch 1 at q = (0, 0, 1/5), ×2, 11 cm⁻¹, 2.7 km/s, 390 ps, 6.7%; branch 2 at q = (0, 0, 1/5), ×2, 11 cm⁻¹, 2.7 km/s, 390 ps, 6.7%; branch 1 at q = (1/13, 0, 0), ×4, 16 cm⁻¹, 2.9 km/s, 83 ps, 4.9%; branch 2 at q = (1/13, 1/13, 1/5), ×8, 28 cm⁻¹, 3.0 km/s, 41 ps, 3.9%; branch 2 at q = (1/13, 0, 1/5), ×8, 22 cm⁻¹, 3.2 km/s, 31 ps, 3.5%; branch 3 at q = (1/13, 0, 0), ×4, 29 cm⁻¹, 5.1 km/s, 15 ps, 2.8%; branch 2 at q = (1/13, 1/13, 0), ×4, 25 cm⁻¹, 3.1 km/s, 48 ps, 2.7%; branch 2 at q = (1/13, 0, 0), ×4, 19 cm⁻¹, 3.4 km/s, 29 ps, 2.4%. The modes nearest Γ also stand for the longer waves that the mesh misses, so their shares, and those of the lowest frequencies, depend on the mesh. The four-phonon rates are sampled at random, so the lifetime and share of a mode that is scattered mostly that way can be far off.", "It would be 83% higher without four-phonon scattering, 1% higher with one isotope of each element, and the same by relaxation times. The rise without four-phonon scattering is more than those collisions' share suggests, partly since it rests on modes with little other scattering, which are sampled coarsely. Tunnelling between modes gives 12% of it, or 0.22 W/(m K), which is left out of the shares of the heat above. Our own correction for the longest sound waves, which phono3py's mesh samples poorly, gives 10% of the conductivity. In grains of 100 nm, whose walls scatter every phonon, it is 1.30 W/(m K), or 72% as much. That includes 0.22 W/(m K) of tunnelling, which was calculated again with the walls' scattering added to the modes' widths. Of the heat in those grains, tunnelling aside, half is carried below 90 cm⁻¹ and nine tenths below 301, and the lowest three branches carry 46%. With tunnelling, the conductivity within such a grain is 1.62 W/(m K) along a, 1.62 along b and 0.65 along c. Tunnelling isn't calculated again for the mean values without four-phonon scattering and with one isotope of each element, but is held at 0.22 W/(m K).", "By the fitted force constants, the lowest optical mode at Γ is 84 cm⁻¹, moving the atoms mostly perpendicular to c, with 87% of its kinetic energy on Sb and 13% on Ca (13% on Ca2); and the lowest mode of the waves that double the cell, at the zone-boundary point q = (0, 0, 1), is 41 cm⁻¹, moving the atoms mostly perpendicular to c, with 63% of its kinetic energy on Sb and 34% on Ca (20% on Ca1 and 14% on Ca2). A mode can be low because its atoms are heavy, so these shares needn't show which atom is held most loosely.", "At 300 K its phonons are strongly damped. Heat then also shifts their frequencies, which is left out, and can change the value by a third or more.", "A separate calculation of its harmonic spectrum, by frozen waves, found no imaginary mode at its own wavevectors.", "The remaining notes are on the crystal's structure and ground state.", "The crystal's relaxation began in space group I4mm with 7 atoms in the primitive cell, and ended within 0.03 Å of the higher symmetry of space group I4/mmm."]}, "run_times": {"this_property": ["Drawing of randomly displaced supercells: 1 s on 4 vCPUs (Intel Xeon).", "r²SCAN+rVV10 single point, 60 runs: from 5 s (35 atoms, 2×2×2 k-mesh) to 35 s (35 atoms, 3×3×3 k-mesh) on 16 vCPUs, summing to 12 min.", "r²SCAN+rVV10 single point, 42 runs: from 18 s (21 atoms, 12 k-points) to 42 s (28 atoms, 2×2×2 k-mesh) on 4 vCPUs (Intel Xeon), summing to 20 min.", "r²SCAN DFPT permittivity and Born charges with their ground state (7 atoms, 100 k-points, 600-point k-mesh for the density and further k-points of its own for the field's response): 2.3 min on 4 vCPUs (Intel Xeon).", "phono3py and FourPhonon, phonon Boltzmann transport with three-phonon scattering and randomly sampled four-phonon processes, after a fit of force constants to given forces (7 atoms, 1,690 three-phonon q-points): 4.0 min on 16 vCPUs (AMD EPYC).", "Together these used 5.7 vCPU-hours."]}}